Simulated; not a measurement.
{"formula": "Cs3LaHo2Se6", "space_group": "C2/m", "property": "band gap", "method": {"name": "HSE06, without phonons or spin–orbit coupling", "program": "our DFT code", "known_error": "In our tests on six semiconductors with 4f electrons in the core, HSE06's gap was narrower than the measured one, mostly an edge of absorption, by 0.35 eV on average and by up to 0.6."}, "notes": ["HSE06's band edges were sought on its k-mesh, at points where the ground state's bands lie at or near their edges, and where its own levels pointed to a narrower gap. So a place that symmetry doesn't fix is usually taken from those bands, and is only rough.", "Real 4f levels can lie within the gap, and absorb light below it.", "Coordinates of k are in the reciprocal axes of the conventional cell.", "The remaining notes are on the crystal's structure and ground state.", "Ho is calculated as trivalent, with its 4f electrons held in the core, so their moment and levels are left out. Its PAW file is pslibrary's, regenerated with an added f projector that was set by agreement with VASP."], "values": {"band_gap_eV": 2.69, "gap_type": "indirect", "valence_top_at": "Γ", "conduction_bottom_at": "zone-boundary point k = (0, 1, 0)", "least_direct_gap_eV": 3.06, "least_direct_gap_at": "near k = (0.5, 0.39, −0.5)"}, "structure": {"cell": {"a": 7.404, "b": 12.82, "c": 8.674, "beta": 106.54}, "sites": [["Cs", "2a", 0, 0, 0], ["Cs", "4g", 0, 0.3365, 0], ["La", "2d", 0, 0.5, 0.5], ["Ho", "4h", 0, 0.1669, 0.5], ["Se", "4i", 0.2152, 0, 0.6871], ["Se", "8j", 0.2365, 0.3264, 0.6885]], "relaxed_in": "r²SCAN+rVV10", "starting_structure": "a calculated one from the Alexandria database"}, "ground_state": {"method": "r²SCAN+rVV10", "program": "our DFT code", "energy_above_hull_meV_per_atom": 9, "band_gap_eV": 2.23, "magnetic_order_without_4f_moments": "none"}, "run_times": {"this_property": ["Our DFT code, HSE06 single point with band energies (12 atoms, 3×3×3 k-mesh, bands at 7 k-points): 4.5 min on 16 vCPUs (Intel Xeon)."]}}